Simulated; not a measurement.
{"formula": "TaAl3", "space_group": "I4/mmm", "property": "Seebeck coefficient against doping and temperature", "of": {"carriers": "holes"}, "method": {"name": "Boltzmann equation at a constant relaxation time, on r²SCAN's bands with spin–orbit coupling", "program": "The DFT code and BoltzTraP2 26.3.1", "known_error": "In our tests on six undoped semimetals at 300 K, it had the wrong sign in four, and missed the measured coefficients by 9 to 177 μV/K. Our only test on a doped crystal whose bands overlap by over 0.1 eV in r²SCAN was Cu₃SbSe₄, which is really a semiconductor, and there it missed measured coefficients by up to 340 μV/K."}, "notes": ["BoltzTraP2 interpolated the bands from 774 k-points that symmetry leaves distinct, and misses further points near the edges by about 2 meV.", "Each mass is that of one parabolic band with as many holes and the same conductivity or Seebeck coefficient. Those are of the holes alone, and count the undoped crystal's own among them.", "The values without an axis are for grains of all orientations side by side.", "While one sign of carrier conducts, the coefficient depends on how the relaxation time changes with energy, and not on its length. The second set of values has scattering in proportion to the density of states, which in doped crystals missed measurements by more, nearly always falling short, and sometimes had the wrong sign. Among undoped semimetals it had the measured sign in CoSi, NbP, NbAs and TaAs, but on r²SCAN's bands not in Fe₂VAl.", "Doping only moves the Fermi level in the static crystal's bands, which is crude at 10²¹ per cm³. Phonon drag and polarons are left out, and whether the crystal can be so doped or so heated isn't calculated."], "caution": "Some of these results are doubtful; see the notes after them.", "values": {"net_doping_per_cm3": [1e+18, 1e+19, 1e+20, 1e+21], "seebeck_coefficient_microvolt_per_K": {"300 K": [-13, -13, -8, 37], "600 K": [-7, -6, -1, 43], "900 K": [-7, -6, -1, 41]}, "seebeck_coefficient_with_scattering_by_density_of_states_microvolt_per_K": {"300 K": [-73, -72, -66, 13], "600 K": [-76, -76, -74, -22], "900 K": [-67, -67, -67, -39]}, "seebeck_coefficient_by_axis_microvolt_per_K": {"a": {"300 K": [-1, -1, 3, 34], "600 K": [9, 9, 13, 43], "900 K": [8, 9, 13, 46]}, "c": {"300 K": [-42, -41, -36, 47], "600 K": [-37, -37, -31, 41], "900 K": [-34, -33, -28, 30]}}, "conductivity_over_relaxation_time_1e18_per_ohm_m_s": {"300 K": [50, 50, 49, 58], "600 K": [59, 59, 59, 66], "900 K": [69, 69, 69, 74]}, "conductivity_over_relaxation_time_by_axis_1e18_per_ohm_m_s": {"a": {"300 K": [53, 53, 53, 65], "600 K": [59, 59, 60, 70], "900 K": [67, 67, 67, 76]}, "c": {"300 K": [44, 44, 42, 44], "600 K": [58, 58, 57, 57], "900 K": [73, 73, 71, 71]}}, "undoped_seebeck_coefficient_microvolt_per_K": {"300 K": -13, "600 K": -7, "900 K": -7}, "undoped_seebeck_coefficient_with_scattering_by_density_of_states_microvolt_per_K": {"300 K": -73, "600 K": -76, "900 K": -67}, "undoped_seebeck_coefficient_by_axis_microvolt_per_K": {"a": {"300 K": -1, "600 K": 9, "900 K": 8}, "c": {"300 K": -42, "600 K": -37, "900 K": -34}}, "undoped_conductivity_over_relaxation_time_1e18_per_ohm_m_s": {"300 K": 50, "600 K": 59, "900 K": 69}, "undoped_conductivity_over_relaxation_time_by_axis_1e18_per_ohm_m_s": {"a": {"300 K": 53, "600 K": 59, "900 K": 67}, "c": {"300 K": 44, "600 K": 58, "900 K": 73}}, "undoped_carriers_of_each_sign_per_cm3": {"300 K": 3.4e+20, "600 K": 4.5e+20, "900 K": 5.7e+20}, "fermi_level_below_the_valence_band_top_eV": {"300 K": [0.26, 0.26, 0.27, 0.34], "600 K": [0.24, 0.24, 0.25, 0.33], "900 K": [0.22, 0.23, 0.24, 0.32]}, "conductivity_mass_in_electron_masses": {"300 K": [0.38, 0.38, 0.4, 0.55], "600 K": [0.45, 0.45, 0.47, 0.59], "900 K": [0.53, 0.53, 0.54, 0.63]}, "seebeck_mass_in_electron_masses": {"300 K": [1.1, 1.1, 1.2, 2.0], "600 K": [1.3, 1.3, 1.4, 1.8], "900 K": [1.5, 1.5, 1.5, 1.7]}, "highest_power_factor_over_relaxation_time_1e10_W_per_m_K2_s": {"300 K": 8.0, "600 K": 12, "900 K": 13}, "doping_at_that_power_factor_per_cm3": {"300 K": 1e+21, "600 K": 1e+21, "900 K": 1e+21}, "seebeck_coefficient_at_that_power_factor_microvolt_per_K": {"300 K": 37, "600 K": 43, "900 K": 41}, "overlap_of_these_bands_eV": 0.41}, "structure": {"cell": {"a": 3.836, "c": 8.504}, "sites": [["Ta", "2a", 0, 0, 0], ["Al", "2b", 0, 0, 0.5], ["Al", "4d", 0, 0.5, 0.25]], "relaxed_in": "r²SCAN", "starting_structure": "a measured one from the Crystallography Open Database"}, "ground_state": {"method": "r²SCAN", "program": "dft", "energy_above_hull_meV_per_atom": 0, "magnetic_order": "none"}, "notes_on_the_results": {"notes": ["The undoped crystal's own electrons and holes change the coefficient by 10 μV/K or more up to 10²¹ per cm³ at 300 K, up to 10²¹ at 600 K and up to 10²¹ at 900 K, and the second set's often at heavier doping and lower temperature too. Those values, of which some even have their sign reversed, hang on the overlap, and on giving electrons and holes the same relaxation time. HSE06 gives these bands no gap.", "The bands have an overlap of 0.41 eV, against an overlap of 0.45 eV without spin–orbit coupling. A narrow gap or an overlap can change much with the method, and these results with it.", "Within 0.3 eV of their top, the valence bands have maxima at a point near k = (0, 0, 0.65) (2 valleys) and at a point near k = (0.22, 0, 1) (4 valleys, 0.25 eV lower). Here k is in the reciprocal axes of the conventional cell. Valleys with a barrier of under 15 meV between them count as one.", "If the real crystal has a gap, even HSE06 may leave it too narrow or closed, since the structure was relaxed without one, which can move the bonds that set it.", "The undoped values hang on the overlap, and the coefficient above all on the assumption that electrons and holes have the same relaxation time.", "The highest power factor is sought among the dopings of 10¹⁷ to 10²¹ per cm³ that give the coefficient the carriers' own sign, and leave the Fermi level within 0.5 eV of the overlap. At 300, 600 and 900 K it is still rising at one of those limits. At 300, 600 and 900 K its coefficient is under 100 μV/K in size, so the carriers' own conduction of heat would leave a poor thermoelectric."]}, "run_times": {"this_property": ["r²SCAN+SOC single point with band energies, 4 runs (4 atoms, 864 k-points): from 4 s (bands at 66 k-points) to 12 s (bands at 257 k-points) on 16 vCPUs, summing to 35 s.", "BoltzTraP2, band interpolation and Boltzmann transport (4 atoms, 6 bands, 774 irreducible k-points): 42 s on 4 vCPUs (AMD EPYC).", "BoltzTraP2, band interpolation and search for valleys (4 atoms, 6 bands, 774 irreducible k-points): 36 s on 4 vCPUs (AMD EPYC).", "Together these used 15 vCPU-minutes."]}}